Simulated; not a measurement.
{"formula": "PtAuF6", "space_group": "P-1", "property": "band gap", "method": {"name": "HSE06, without phonons or spin–orbit coupling, but for the values that name the coupling", "program": "dft", "known_error": "We have no test on such magnets, and in our tests on 44 magnetic insulators of 3d metals HSE06 missed the measured gap by 0.7 eV on average."}, "notes": ["Whether the gap is direct is judged in the zone of the magnetic cell, which is twice as large as the crystal's primitive cell and folds its bands.", "That is with the moments along c, and is only an estimate, since a magnet's band edges may be other states in the two methods.", "The remaining notes are on the crystal's structure and ground state.", "r²SCAN can choose the wrong magnetic order, or give one to a crystal that really has none."], "caution": "The crystal's structure or ground state is in some doubt; see the notes after the results.", "values": {"band_gap_eV": 2.39, "gap_type": "direct", "least_direct_gap_eV": 2.39, "band_gap_with_spin_orbit_eV": 2.3, "sizes_of_the_largest_moments_within_atomic_spheres_μB": {"Au": 0.62}}, "structure": {"cell": {"a": 4.901, "b": 5.062, "c": 5.364, "alpha": 92.19, "beta": 108.13, "gamma": 115.92}, "sites": [["Pt", "1a", 0, 0, 0], ["Au", "1g", 0, 0.5, 0.5], ["F", "2i", 0.1529, 0.7579, 0.2193], ["F", "2i", 0.1948, 0.9346, 0.7536], ["F", "2i", 0.3928, 0.3538, 0.2236]], "relaxed_in": "r²SCAN", "starting_structure": "a calculated one from the Open Quantum Materials Database"}, "ground_state": {"method": "r²SCAN", "program": "dft", "energy_above_hull_meV_per_atom": 8, "band_gap_eV": 0.93, "band_gap_with_spin_orbit_eV": 0.84, "magnetic_order": "antiferromagnetic"}, "notes_on_the_results": {"notes": ["The gap with spin–orbit coupling is HSE06's, less the 0.09 eV that the coupling takes from the gap in r²SCAN on this structure.", "The remaining notes are on the crystal's structure and ground state.", "The crystal's relaxation began in space group R-3 with 8 atoms in the primitive cell, and didn't keep that symmetry.", "The crystal lies 8 meV per atom above another structure of this formula, one built by analogy with a form of CuPtF₆, in space group P-1 too but with its atoms arranged differently."]}, "run_times": {"this_property": ["HSE06 single point with band energies (16 atoms, 36 k-points, bands at 10 k-points, spin-polarised): 33 s on 16 vCPUs (AMD EPYC)."]}}